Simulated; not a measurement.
{"formula": "CaPt2Al2", "space_group": "P4/nmm", "property": "electric field gradients and quadrupole couplings", "method": {"name": "r²SCAN", "program": "dft", "known_error": "These runs use's own PAW data, which differ from the ground state's."}, "notes": ["The gradients are for atoms at rest. Vzz is the tensor's principal value of largest size. A coupling is the size of eQVzz/h, for the isotope's tabulated quadrupole moment Q (Stone, IAEA, INDC(NDS)-0833, 2021). A site's number counts its element's sites in the structure's order.", "Spin–orbit coupling is left out, which can move the gradients at and beside Pt. In our tests it moved some heavy elements' by next to nothing, and Bi's in Bi₂Se₃ by over half."], "caution": "Some of these results are doubtful; see the notes after them.", "values": {"sites": {"Ca": {"Vzz_1e21_V_per_m2": 1.57, "asymmetry": 0.0, "isotope": "43Ca", "quadrupole_coupling_size_MHz": 1.55, "highest_NQR_line_MHz": 0.332}, "Pt1": {"Vzz_1e21_V_per_m2": 8.07, "asymmetry": 0.0, "Vzz_axis": "along c"}, "Pt2": {"Vzz_1e21_V_per_m2": -11.9, "asymmetry": 0.0, "Vzz_axis": "along c (towards a neighbouring Al)"}, "Al1": {"Vzz_1e21_V_per_m2": -0.55, "asymmetry": 0.0, "isotope": "27Al", "quadrupole_coupling_size_MHz": 1.94, "highest_NQR_line_MHz": 0.582}, "Al2": {"Vzz_1e21_V_per_m2": -1.95, "asymmetry": 0.0, "isotope": "27Al", "quadrupole_coupling_size_MHz": 6.92, "highest_NQR_line_MHz": 2.08}}}, "structure": {"origin_choice": 2, "cell": {"a": 4.157, "c": 10.691}, "sites": [["Ca", "2c", 0.25, 0.25, 0.2504], ["Pt", "2a", 0.75, 0.25, 0], ["Pt", "2c", 0.25, 0.25, 0.6353], ["Al", "2b", 0.75, 0.25, 0.5], ["Al", "2c", 0.25, 0.25, 0.8694]], "relaxed_in": "r²SCAN", "starting_structure": "a calculated one from the Alexandria database"}, "ground_state": {"method": "r²SCAN", "program": "dft", "energy_above_hull_meV_per_atom": 6, "magnetic_order": "none"}, "notes_on_the_results": {"notes": ["By Löwdin's projections in the DFT code, Pt1's d orbitals hold 9.05 electrons, and dxy + dx²−y² − (dxz + dyz)/2 − dz² is −0.10, with z along the axis of Vzz; Pt2's d orbitals hold 9.09 electrons, and dxy + dx²−y² − (dxz + dyz)/2 − dz² is +0.05, with z along the axis of Vzz. These counts move charge from anions to cations, so they compare only between sites with like neighbours, and to about 0.03 electron. A positive imbalance makes Vzz more positive, but uneven p orbitals, which aren't counted, often outweigh it.", "The gradient at Pt1 and Pt2 is what is left of large parts that cancel.", "At Ca, Al1 and Al2, a coarser mesh of k-points may change the gradient by up to a quarter, or by 0.04 × 10²¹ V/m² where it is small.", "We haven't compared a gradient at Pt1 and Pt2 with measurement, so the known error doesn't cover it.", "The remaining notes are on the crystal's structure and ground state.", "The crystal lies 6 meV per atom above another structure of this formula, one from OQMD in space group I4/mmm."]}, "run_times": {"this_property": ["r²SCAN single point with electric field gradients (10 atoms, 2,250 k-points): 2.4 min on 4 vCPUs (Intel Xeon).", "r²SCAN single point with electric field gradients on a coarser k-mesh as a check (10 atoms, 968 k-points): 26 s on 4 vCPUs (Intel Xeon).", "r²SCAN single point (10 atoms, 486 k-points): 14 s on 4 vCPUs (AMD EPYC).", "Together these used 12 vCPU-minutes."]}}